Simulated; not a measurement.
{"film": "hydrogenated amorphous silicon, with 10% H", "gas": "H₂O", "bond": "Si–Si", "reaction": "Si–Si + H₂O → Si–OH + H–Si", "method": "Plane-wave PAW DFT in VASP 6.6.1, at Γ, in fixed periodic cells with one molecule and no spin. The learned potential PET-MAD, with D3(BJ), proposed paths from each bond's roomiest sides, chose the bonds that DFT repeats, and chose the optimiser's steps. r²SCAN+rVV10 converged every minimum and saddle on its own forces at 400 eV, and relaxed down both sides of each saddle. Vibrations, and the energies that an outcome or a doubt quotes, are also at those settings. The other energies are single points at those structures, at 600 eV and with harder PAW datasets for most non-metals, in r²SCAN+rVV10, r²SCAN, rev-vdW-DF2 and PBE0-D3(BJ), of which the last three may prefer other structures. The top and the products were also tried as a triplet and with opposed spins, in r²SCAN+rVV10.", "cells": "The film is modelled by 6 periodic cells, with no surface, which were chosen from 20 for a low energy, a wide gap and few dangling bonds. First learned NEP potentials quenched them from the melt at a median of about 20 K/ps and a chosen density, with springs against gas molecules, and the learned PET-MAD-S 1.6 annealed those. r²SCAN, in an earlier build of our DFT code, then aged each by keeping whichever of over 100 local disturbances lowered it, and r²SCAN+rVV10 relaxed it to zero stress. This record uses 3 of them, with their atoms relaxed again in VASP.", "atoms_in_a_cell": {"H": 12, "Si": 108}, "check_against_measurements": "These reactions missed our check against the literature, which is thin, and covers only H₂O and H₂ at Si–O, Ge–O, Si–Si and Si–N. With zero-point energies, r²SCAN+rVV10's lowest energies of reaction were 0.5 to 1.6 eV under four measured enthalpies, in silica, a sodium silicate and amorphous silicon, with one sign right. That mean error of 1.1 eV, or 530% of their size, misses both our first mark of 35% and the looser 0.3 eV that replaced it. Looking afterwards, we found each measured value between our lowest and typical ones, so these quickly made cells' most strained bonds are probably weaker than those that such measurements see. Only two of three measured orders were right, as H₂ came out harder to free from silicon than from its nitride. Two barriers met their mark of 25% on average, which says little: H₂'s release from silicon was 36% too high, and SiO₂'s typical barrier for H₂O matched a value that a model only extrapolates from the growth of cracks.", "known_errors": "In 14 such reactions of small molecules, all four functionals put the top too low against CCSD(T), by 0.16 to 0.23 eV on average (12 to 18%). So their agreement doesn't bound the error, and a rate may be 10³ to 10⁴ times too high at 25 °C, though tunnelling would raise the true one. Their energies of reaction were 0.03 to 0.05 eV off (4 to 8%). At 26 bonds in films, none of them a sulphide or selenide, our second DFT code agreed in r²SCAN+rVV10 to about 0.01 eV (1 to 2%). So did a 2×2×2 mesh, but for In₂O₃ and silicon's Si–Si, where it was 0.05 to 0.08 eV higher (3 to 13%). The search can miss the molecule's lowest pose near a bond, which leaves a barrier too low. The rest is by the learned potential. In a cell twice as wide, tops moved by 0.05 eV on average (3%) and products by 0.08 eV (13%), mostly down. The choice of random bonds leaves a typical value unsure by about 0.2 eV (11% of a top, and 27% of an energy of reaction), and a lowest value depends on these cells' few most strained bonds. In eight cases of silicon's compounds with no metal, a search with twice the effort moved no lowest or median top or energy of reaction by over 0.07 eV (7% of their mean size).", "definitions": "The molecule H–Y splits across one of the film's bonds M–X, to give M–Y and X–H. Here M is Si, X is Si, and Y is the molecule's O. Energies over the free gas include the strain of making room in a cell of fixed volume, which a surface would spare, and which can outweigh the bonds' own energies in a dense film or for a large molecule. The molecule reacts alone, inside the film. A second molecule, a surface, a charge or a radical can lower the barrier greatly. Other reactions, as where H goes to an atom that isn't bonded to M, weren't searched, and may be easier or end lower. These products too may lie lower once they have moved further apart. The top is the path's highest saddle, and the barrier counts from the lowest minimum found before it, which is usually the intact molecule near the bond or bound to M. Its way through the film to that minimum isn't included, and may be the slower step. The potential also proposed other forms of the molecule and of the products near the path's two ends, and the ways between those and the path weren't followed. The energy of reaction is that of the products' lowest form found. Where the film relaxed lower once the gas was taken away, energies count from that. Rates are for one bond, by harmonic transition-state theory, with no tunnelling or back reaction. Only the molecule, M, X and X's own H vibrate, none more softly than 60 cm⁻¹. A prefactor goes with the barrier as given, and so holds the zero-point term. The rate at 1 bar is the rate once there times the chance that a molecule is there, in equilibrium with an ideal gas, and free energies have each gas at 1 bar. The film needn't last at these temperatures.", "search": "The cells have 1260 such bonds, counting each from both ends. The potential searched 24 at random, and 24 more whose tops or products were their cell's lowest in a quicker look at the rest. At the random ones it found products that didn't last at 9, a saddle at 9, other bonds reacting too or instead at 4, the molecule falling apart once it was put there at 1 and the molecule splitting at another bond first at 1. Those counts aren't DFT's.", "summary_eV": {"the lowest top over the free gas": {"r²SCAN+rVV10": 0.61, "r²SCAN": 0.79, "rev-vdW-DF2": 0.71, "PBE0-D3(BJ)": 0.49}, "the barrier at the bond with the lowest top": {"r²SCAN+rVV10": 1.11, "r²SCAN": 1.09, "rev-vdW-DF2": 1.19, "PBE0-D3(BJ)": 0.93}, "the lowest energy of reaction": {"r²SCAN+rVV10": -1.88, "r²SCAN": -1.7, "rev-vdW-DF2": -1.67, "PBE0-D3(BJ)": -1.86}, "a typical top over the free gas": {"r²SCAN+rVV10": 2.21, "r²SCAN": 2.43, "rev-vdW-DF2": 2.07, "PBE0-D3(BJ)": 2.23, "note": "It's over 3 bonds. The potential found a path of this reaction's own at only 10 of 24 random bonds. A doubt at one of them: The path's stretches weren't all joined by saddles' own descents, so it may have a further hump. A doubt at one of them: The path's stretches weren't all joined by saddles' own descents, so it may have a further hump."}, "a typical barrier": {"r²SCAN+rVV10": 1.02, "r²SCAN": 1.02, "rev-vdW-DF2": 0.94, "PBE0-D3(BJ)": 1.13, "note": "It's over 3 bonds. The potential found a path of this reaction's own at only 10 of 24 random bonds. A doubt at one of them: The path's stretches weren't all joined by saddles' own descents, so it may have a further hump. A doubt at one of them: The path's stretches weren't all joined by saddles' own descents, so it may have a further hump."}, "a typical energy of reaction": {"r²SCAN+rVV10": 0.72, "r²SCAN": 0.92, "rev-vdW-DF2": 0.72, "PBE0-D3(BJ)": 0.76, "note": "It's over 3 bonds. The potential found a path of this reaction's own at only 10 of 24 random bonds."}}, "methods_agree_on": {"the sign of the lowest energy of reaction": true, "the sign of a typical energy of reaction": true, "the order of the bonds' tops": true, "the order of their energies of reaction": true}, "bonds": [{"cell": 1, "atoms_M_and_X": [47, 86], "chosen_for": "being typical", "outcome": "The path has 3 saddles. The barrier counts from another minimum of the molecule's, which lies 0.05 eV under the path's start.", "over_the_free_gas_and_the_bare_film_eV": {"before the top": {"r²SCAN+rVV10": 1.1, "r²SCAN": 1.32, "rev-vdW-DF2": 1.05, "PBE0-D3(BJ)": 1.02}, "top": {"r²SCAN+rVV10": 2.0, "r²SCAN": 2.22, "rev-vdW-DF2": 1.87, "PBE0-D3(BJ)": 2.09}, "products": {"r²SCAN+rVV10": 0.6, "r²SCAN": 0.8, "rev-vdW-DF2": 0.62, "PBE0-D3(BJ)": 0.68}}, "barrier_eV": {"r²SCAN+rVV10": 0.9, "r²SCAN": 0.9, "rev-vdW-DF2": 0.82, "PBE0-D3(BJ)": 1.07}, "r²SCAN+rVV10": {"zero-point_energies_to_add_eV": {"before the top": 0.06, "top": -0.1, "products": 0.0}, "top's_imaginary_wavenumber_with_the_rest_of_the_film_held_per_cm": 1031, "each_step's_start,_saddle_and_end_over_the_path's_start,_at_the_search's_settings,_eV": [[0.0, 0.82, 0.14], [0.14, 0.56, -0.25], [-0.25, 0.73, -0.58]], "bare_film": {"M's_neighbours_Å": "Si 2.30, Si 2.35, Si 2.35, Si 2.39", "X's_neighbours_Å": "Si 2.35, Si 2.37, Si 2.40, Si 2.46", "angles_at_X_from_M_degrees": [98, 100, 102], "distances_Å": {"M–X": 2.35}, "Bader_charges": {"M": 0.03, "X": 0.05}, "gap_at_Γ_eV": {"r²SCAN+rVV10": 1.17, "PBE0-D3(BJ)": 2.23}}, "before the top": {"distances_Å": {"M–X": 2.36, "M–Y": 2.95, "Y–H": 0.98, "X–H": 3.19}, "Bader_charges": {"M": 0.02, "X": 0.12, "Y": -1.31, "H": 0.58}, "Y's_neighbours_Å": "H 0.98, H 0.98", "gap_at_Γ_eV": {"r²SCAN+rVV10": 1.07, "PBE0-D3(BJ)": 2.13}}, "top": {"distances_Å": {"M–X": 2.34, "M–Y": 2.9, "Y–H": 1.5, "X–H": 1.8}, "Bader_charges": {"M": 0.09, "X": 0.13, "Y": -1.36, "H": -0.34}, "other_bonds_changed": {"made": {"Si–O(Y)": 1}}, "gap_at_Γ_eV": {"r²SCAN+rVV10": 0.92, "PBE0-D3(BJ)": 1.94}}, "products": {"distances_Å": {"M–X": 3.64, "M–Y": 1.68, "Y–H": 4.06, "X–H": 1.5}, "Bader_charges": {"M": 0.49, "X": 0.75, "Y": -1.46, "H": -0.63}, "Y's_neighbours_Å": "H 0.97, Si 1.68", "gap_at_Γ_eV": {"r²SCAN+rVV10": 1.21, "PBE0-D3(BJ)": 2.28}}, "atoms_about_M_at_the_top_Å": "Si(M) 0.00 0.00 0.00; Si -1.89 0.86 1.00; Si(X) 1.77 -0.71 1.36; Si -0.90 -1.60 -1.48; Si 1.09 2.04 -0.53; O(Y) -0.67 -1.96 2.03; H(H) 0.79 -2.16 1.77; H -0.84 -1.18 2.59; Si 1.07 0.16 3.52; Si 3.74 0.01 0.12; Si 1.73 -3.32 0.82; Si -1.54 -3.42 2.65; Si -0.31 -4.57 0.97", "rates": {"25 °C": {"log10_prefactor_per_s": 15.3, "log10_rate_once_there_per_s": 0.0, "log10_rate_at_1_bar_per_s": -26.9, "its_range_over_the_methods": [-30.6, -24.6], "free_energy_of_reaction_eV": 1.03}, "400 °C": {"log10_prefactor_per_s": 13.8, "log10_rate_once_there_per_s": 7.0, "log10_rate_at_1_bar_per_s": -9.1, "its_range_over_the_methods": [-10.8, -8.1], "free_energy_of_reaction_eV": 1.61}, "900 °C": {"log10_prefactor_per_s": 13.4, "log10_rate_once_there_per_s": 9.5, "log10_rate_at_1_bar_per_s": -2.8, "its_range_over_the_methods": [-3.7, -2.2], "free_energy_of_reaction_eV": 2.33}}}}, {"cell": 1, "atoms_M_and_X": [65, 43], "chosen_for": "being typical", "no_result": "r²SCAN+rVV10 gave no result here. The products fell back."}, {"cell": 1, "atoms_M_and_X": [99, 70], "chosen_for": "a low top and low products", "outcome": "The path has 2 saddles. The products' lowest form is 1.30 eV under the path's own end.", "over_the_free_gas_and_the_bare_film_eV": {"before the top": {"r²SCAN+rVV10": 0.14, "r²SCAN": 0.34, "rev-vdW-DF2": 0.21, "PBE0-D3(BJ)": 0.09}, "top": {"r²SCAN+rVV10": 0.68, "r²SCAN": 0.88, "rev-vdW-DF2": 0.78, "PBE0-D3(BJ)": 0.66}, "products": {"r²SCAN+rVV10": -1.88, "r²SCAN": -1.7, "rev-vdW-DF2": -1.67, "PBE0-D3(BJ)": -1.86}}, "barrier_eV": {"r²SCAN+rVV10": 0.54, "r²SCAN": 0.54, "rev-vdW-DF2": 0.57, "PBE0-D3(BJ)": 0.57}, "r²SCAN+rVV10": {"zero-point_energies_to_add_eV": {"before the top": 0.04, "top": 0.04, "products": 0.0}, "top's_imaginary_wavenumber_with_the_rest_of_the_film_held_per_cm": 128, "each_step's_start,_saddle_and_end_over_the_path's_start,_at_the_search's_settings,_eV": [[0.0, 0.51, -0.14], [-0.14, 0.17, -0.74]], "bare_film": {"M's_neighbours_Å": "Si 2.33, Si 2.38, Si 2.43, Si 2.45", "X's_neighbours_Å": "Si 2.29, Si 2.35, Si 2.40, Si 2.43", "angles_at_X_from_M_degrees": [62, 91, 119], "distances_Å": {"M–X": 2.43}, "Bader_charges": {"M": -0.12, "X": -0.11}, "gap_at_Γ_eV": {"r²SCAN+rVV10": 1.17, "PBE0-D3(BJ)": 2.23}}, "before the top": {"distances_Å": {"M–X": 2.38, "M–Y": 3.04, "Y–H": 0.98, "X–H": 4.05}, "Bader_charges": {"M": -0.22, "X": -0.06, "Y": -1.26, "H": 0.57}, "Y's_neighbours_Å": "H 0.98, H 0.98", "gap_at_Γ_eV": {"r²SCAN+rVV10": 1.16, "PBE0-D3(BJ)": 2.24}}, "top": {"distances_Å": {"M–X": 2.83, "M–Y": 1.86, "Y–H": 1.01, "X–H": 2.91}, "Bader_charges": {"M": 0.24, "X": -0.28, "Y": -1.42, "H": 0.61}, "gap_at_Γ_eV": {"r²SCAN+rVV10": 0.5, "PBE0-D3(BJ)": 1.4}}, "products": {"distances_Å": {"M–X": 3.43, "M–Y": 1.68, "Y–H": 5.11, "X–H": 1.5}, "Bader_charges": {"M": 0.57, "X": 0.68, "Y": -1.48, "H": -0.62}, "Y's_neighbours_Å": "H 0.97, Si 1.68", "gap_at_Γ_eV": {"r²SCAN+rVV10": 1.17, "PBE0-D3(BJ)": 2.24}}, "atoms_about_M_at_the_top_Å": "Si(M) 0.00 0.00 0.00; O(Y) 0.01 1.52 1.07; Si -1.62 -1.58 -0.32; Si 1.84 -0.99 0.96; Si 0.66 0.43 -2.22; H 0.54 1.43 1.90; H(H) -0.90 1.87 1.31; Si(X) -2.77 0.44 -0.40; Si -2.36 2.24 -1.84; Si -2.34 0.36 3.41; Si -1.25 3.96 -0.43; Si -3.98 0.66 1.54; Si -1.80 2.70 3.32; Si -2.25 4.29 1.64", "rates": {"25 °C": {"log10_prefactor_per_s": 12.0, "log10_rate_once_there_per_s": 2.9, "log10_rate_at_1_bar_per_s": -7.0, "its_range_over_the_methods": [-10.3, -6.6], "free_energy_of_reaction_eV": -1.44}, "400 °C": {"log10_prefactor_per_s": 11.9, "log10_rate_once_there_per_s": 7.8, "log10_rate_at_1_bar_per_s": -0.3, "its_range_over_the_methods": [-1.8, -0.2], "free_energy_of_reaction_eV": -0.85}, "900 °C": {"log10_prefactor_per_s": 11.8, "log10_rate_once_there_per_s": 9.5, "log10_rate_at_1_bar_per_s": 2.1, "its_range_over_the_methods": [1.2, 2.2], "free_energy_of_reaction_eV": -0.11}}}}, {"cell": 3, "atoms_M_and_X": [89, 78], "chosen_for": "a low top", "outcome": "The path has one saddle. By its atoms' positions, the film at the products is in another of this cell's known forms, which with no gas lies 1.05 eV under this bond's reference, so that energy counts from that form. The steps' energies, and any difference from the path's start or end, don't allow for that.", "over_the_free_gas_and_the_bare_film_eV": {"before the top": {"r²SCAN+rVV10": -0.5, "r²SCAN": -0.3, "rev-vdW-DF2": -0.48, "PBE0-D3(BJ)": -0.44}, "top": {"r²SCAN+rVV10": 0.61, "r²SCAN": 0.79, "rev-vdW-DF2": 0.71, "PBE0-D3(BJ)": 0.49}, "products": {"r²SCAN+rVV10": -0.94, "r²SCAN": -0.79, "rev-vdW-DF2": -0.71, "PBE0-D3(BJ)": -0.89}}, "barrier_eV": {"r²SCAN+rVV10": 1.11, "r²SCAN": 1.09, "rev-vdW-DF2": 1.19, "PBE0-D3(BJ)": 0.93}, "r²SCAN+rVV10": {"zero-point_energies_to_add_eV": {"before the top": 0.03, "top": 0.01, "products": -0.01}, "top's_imaginary_wavenumber_with_the_rest_of_the_film_held_per_cm": 158, "bare_film": {"M's_neighbours_Å": "H 1.51, Si 2.37, Si 2.43, Si 2.45", "X's_neighbours_Å": "Si 2.34, Si 2.35, Si 2.45, Si 2.46", "angles_at_X_from_M_degrees": [109, 119, 122], "distances_Å": {"M–X": 2.45}, "Bader_charges": {"M": 0.44, "X": 0.04}, "gap_at_Γ_eV": {"r²SCAN+rVV10": 1.25, "PBE0-D3(BJ)": 2.33}}, "before the top": {"distances_Å": {"M–X": 2.45, "M–Y": 3.83, "Y–H": 0.97, "X–H": 6.5}, "Bader_charges": {"M": 0.44, "X": 0.06, "Y": -1.25, "H": 0.6}, "Y's_neighbours_Å": "H 0.97, H 0.97", "gap_at_Γ_eV": {"r²SCAN+rVV10": 1.24, "PBE0-D3(BJ)": 2.31}}, "top": {"distances_Å": {"M–X": 3.02, "M–Y": 1.83, "Y–H": 1.03, "X–H": 2.24}, "Bader_charges": {"M": 0.93, "X": 0.09, "Y": -1.41, "H": 0.56}, "gap_at_Γ_eV": {"r²SCAN+rVV10": 1.06, "PBE0-D3(BJ)": 2.09}}, "products": {"distances_Å": {"M–X": 3.99, "M–Y": 1.67, "Y–H": 4.27, "X–H": 1.49}, "Bader_charges": {"M": 1.49, "X": 0.61, "Y": -1.45, "H": -0.64}, "Y's_neighbours_Å": "H 0.97, Si 1.67", "gap_at_Γ_eV": {"r²SCAN+rVV10": 1.25, "PBE0-D3(BJ)": 2.33}}, "atoms_about_M_at_the_top_Å": "Si(M) 0.00 0.00 0.00; H -0.18 1.25 -0.79; O(Y) 0.08 -0.04 1.83; H(H) -0.56 0.74 2.04; Si -1.08 -1.69 -1.09; Si 2.22 -0.25 -0.64; H 0.95 0.12 2.27; Si(X) -1.58 2.40 0.93; Si -0.50 4.19 -0.12; Si -1.80 2.85 3.20; Si -3.46 3.27 -0.28; Si -2.28 0.78 4.14", "rates": {"25 °C": {"log10_prefactor_per_s": 11.3, "log10_rate_once_there_per_s": -7.4, "log10_rate_at_1_bar_per_s": -7.4, "its_range_over_the_methods": [-8.9, -4.4], "free_energy_of_reaction_eV": -0.53}, "400 °C": {"log10_prefactor_per_s": 10.6, "log10_rate_once_there_per_s": 2.3, "log10_rate_at_1_bar_per_s": 0.4, "its_range_over_the_methods": [-1.0, 1.3], "free_energy_of_reaction_eV": 0.03}, "900 °C": {"log10_prefactor_per_s": 10.3, "log10_rate_once_there_per_s": 5.5, "log10_rate_at_1_bar_per_s": 2.5, "its_range_over_the_methods": [1.7, 3.0], "free_energy_of_reaction_eV": 0.72}}}}, {"cell": 3, "atoms_M_and_X": [106, 111], "chosen_for": "being typical", "outcome": "The path has 2 saddles. The products' lowest form is 1.18 eV under the path's own end.", "over_the_free_gas_and_the_bare_film_eV": {"before the top": {"r²SCAN+rVV10": 1.4, "r²SCAN": 1.62, "rev-vdW-DF2": 1.33, "PBE0-D3(BJ)": 1.31}, "top": {"r²SCAN+rVV10": 2.66, "r²SCAN": 2.88, "rev-vdW-DF2": 2.51, "PBE0-D3(BJ)": 2.55}, "products": {"r²SCAN+rVV10": 0.11, "r²SCAN": 0.32, "rev-vdW-DF2": 0.14, "PBE0-D3(BJ)": 0.08}}, "barrier_eV": {"r²SCAN+rVV10": 1.25, "r²SCAN": 1.26, "rev-vdW-DF2": 1.18, "PBE0-D3(BJ)": 1.25}, "r²SCAN+rVV10": {"zero-point_energies_to_add_eV": {"before the top": 0.06, "top": 0.04, "products": 0.0}, "top's_imaginary_wavenumber_with_the_rest_of_the_film_held_per_cm": 227, "each_step's_start,_saddle_and_end_over_the_path's_start,_at_the_search's_settings,_eV": [[0.0, 1.24, 0.45], [0.45, 0.5, -0.13]], "bare_film": {"M's_neighbours_Å": "Si 2.35, Si 2.35, Si 2.37, Si 2.45", "X's_neighbours_Å": "Si 2.37, Si 2.37, Si 2.38, Si 2.38", "angles_at_X_from_M_degrees": [90, 96, 116], "distances_Å": {"M–X": 2.37}, "Bader_charges": {"M": 0.0, "X": 0.03}, "gap_at_Γ_eV": {"r²SCAN+rVV10": 1.25, "PBE0-D3(BJ)": 2.33}}, "before the top": {"distances_Å": {"M–X": 2.41, "M–Y": 3.0, "Y–H": 0.98, "X–H": 2.42}, "Bader_charges": {"M": -0.04, "X": -0.06, "Y": -1.3, "H": 0.59}, "Y's_neighbours_Å": "H 0.98, H 0.98", "gap_at_Γ_eV": {"r²SCAN+rVV10": 1.24, "PBE0-D3(BJ)": 2.31}}, "top": {"distances_Å": {"M–X": 3.14, "M–Y": 1.94, "Y–H": 1.0, "X–H": 2.47}, "Bader_charges": {"M": 0.44, "X": -0.27, "Y": -1.39, "H": 0.59}, "gap_at_Γ_eV": {"r²SCAN+rVV10": 0.73, "PBE0-D3(BJ)": 1.71}}, "products": {"distances_Å": {"M–X": 3.49, "M–Y": 1.71, "Y–H": 3.7, "X–H": 1.52}, "Bader_charges": {"M": 0.71, "X": 0.93, "Y": -1.48, "H": -0.66}, "Y's_neighbours_Å": "H 0.98, Si 1.71", "gap_at_Γ_eV": {"r²SCAN+rVV10": 1.26, "PBE0-D3(BJ)": 2.33}}, "atoms_about_M_at_the_top_Å": "Si(M) 0.00 0.00 0.00; O(Y) -0.06 1.28 1.46; Si -2.25 0.69 -0.28; Si 1.14 1.90 -0.87; H(H) -0.46 0.83 2.25; H 0.88 1.48 1.75; Si 1.42 -2.01 -0.42; Si(X) 0.16 -1.50 2.76; Si -1.76 -2.26 1.70; Si 2.08 -2.43 1.80; Si -2.68 2.33 1.43; Si 0.94 0.40 4.01; Si -1.22 3.77 2.62; Si -0.20 2.57 4.42", "rates": {"25 °C": {"log10_prefactor_per_s": 13.1, "log10_rate_once_there_per_s": -8.1, "log10_rate_at_1_bar_per_s": -40.3, "its_range_over_the_methods": [-44.2, -37.9], "free_energy_of_reaction_eV": 0.56}, "400 °C": {"log10_prefactor_per_s": 12.9, "log10_rate_once_there_per_s": 3.5, "log10_rate_at_1_bar_per_s": -15.2, "its_range_over_the_methods": [-16.9, -14.1], "free_energy_of_reaction_eV": 1.18}, "900 °C": {"log10_prefactor_per_s": 12.8, "log10_rate_once_there_per_s": 7.4, "log10_rate_at_1_bar_per_s": -6.4, "its_range_over_the_methods": [-7.4, -5.8], "free_energy_of_reaction_eV": 1.94}}}, "doubts": ["Some of these results are doubtful; see the notes after them."], "notes_on_the_results": {"doubts": ["The path's stretches weren't all joined by saddles' own descents, so it may have a further hump."]}}, {"cell": 3, "atoms_M_and_X": [120, 104], "chosen_for": "being typical", "outcome": "The path has 2 saddles. The products' lowest form is 0.22 eV under the path's own end.", "over_the_free_gas_and_the_bare_film_eV": {"before the top": {"r²SCAN+rVV10": 1.07, "r²SCAN": 1.28, "rev-vdW-DF2": 1.04, "PBE0-D3(BJ)": 0.97}, "top": {"r²SCAN+rVV10": 1.97, "r²SCAN": 2.18, "rev-vdW-DF2": 1.85, "PBE0-D3(BJ)": 2.05}, "products": {"r²SCAN+rVV10": 1.45, "r²SCAN": 1.65, "rev-vdW-DF2": 1.41, "PBE0-D3(BJ)": 1.52}}, "barrier_eV": {"r²SCAN+rVV10": 0.9, "r²SCAN": 0.9, "rev-vdW-DF2": 0.81, "PBE0-D3(BJ)": 1.08}, "r²SCAN+rVV10": {"zero-point_energies_to_add_eV": {"before the top": 0.06, "top": -0.1, "products": -0.02}, "top's_imaginary_wavenumber_with_the_rest_of_the_film_held_per_cm": 1044, "each_step's_start,_saddle_and_end_over_the_path's_start,_at_the_search's_settings,_eV": [[0.0, 0.87, 0.43], [-0.18, 0.61, 0.57]], "bare_film": {"M's_neighbours_Å": "Si 2.34, Si 2.38, Si 2.42, Si 2.43", "X's_neighbours_Å": "Si 2.33, Si 2.34, Si 2.39, Si 2.41", "angles_at_X_from_M_degrees": [106, 106, 109], "distances_Å": {"M–X": 2.34}, "Bader_charges": {"M": 0.03, "X": 0.0}, "gap_at_Γ_eV": {"r²SCAN+rVV10": 1.25, "PBE0-D3(BJ)": 2.33}}, "before the top": {"distances_Å": {"M–X": 2.37, "M–Y": 2.83, "Y–H": 0.98, "X–H": 3.06}, "Bader_charges": {"M": 0.02, "X": 0.0, "Y": -1.32, "H": 0.57}, "Y's_neighbours_Å": "H 0.98, H 0.98", "gap_at_Γ_eV": {"r²SCAN+rVV10": 1.25, "PBE0-D3(BJ)": 2.32}}, "top": {"distances_Å": {"M–X": 2.37, "M–Y": 2.72, "Y–H": 1.5, "X–H": 1.85}, "Bader_charges": {"M": 0.0, "X": 0.04, "Y": -1.36, "H": -0.3}, "other_bonds_changed": {"made": {"Si–O(Y)": 1, "Si–H(H)": 1}}, "gap_at_Γ_eV": {"r²SCAN+rVV10": 1.13, "PBE0-D3(BJ)": 2.17}}, "products": {"distances_Å": {"M–X": 3.06, "M–Y": 1.77, "Y–H": 2.29, "X–H": 1.56}, "Bader_charges": {"M": 0.9, "X": 0.17, "Y": -1.48, "H": -0.73}, "Y's_neighbours_Å": "H 0.98, Si 1.77", "other_bonds_changed": {"made": {"Si–O(Y)": 1, "Si(M)–H(H)": 1}}, "gap_at_Γ_eV": {"r²SCAN+rVV10": 1.12, "PBE0-D3(BJ)": 2.18}}, "atoms_about_M_at_the_top_Å": "Si(M) 0.00 0.00 0.00; Si -0.76 -0.25 -2.21; Si(X) -0.05 -2.27 0.67; Si 1.95 1.08 0.88; H(H) 0.61 -1.17 2.01; Si -1.49 1.08 1.66; O(Y) 1.46 0.03 2.30; H 0.79 0.50 2.85; Si -2.20 -3.08 -0.04; Si 1.75 -3.46 -0.39; Si 0.68 -2.57 3.04; Si 3.03 -2.69 2.83; Si 3.10 1.27 4.29", "rates": {"25 °C": {"log10_prefactor_per_s": 15.2, "log10_rate_once_there_per_s": 0.1, "log10_rate_at_1_bar_per_s": -26.4, "its_range_over_the_methods": [-30.0, -24.4], "free_energy_of_reaction_eV": 1.86}, "400 °C": {"log10_prefactor_per_s": 13.8, "log10_rate_once_there_per_s": 7.1, "log10_rate_at_1_bar_per_s": -9.0, "its_range_over_the_methods": [-10.6, -8.1], "free_energy_of_reaction_eV": 2.43}, "900 °C": {"log10_prefactor_per_s": 13.4, "log10_rate_once_there_per_s": 9.5, "log10_rate_at_1_bar_per_s": -2.8, "its_range_over_the_methods": [-3.7, -2.3], "free_energy_of_reaction_eV": 3.14}}}, "doubts": ["Some of these results are doubtful; see the notes after them."], "notes_on_the_results": {"doubts": ["The path's stretches weren't all joined by saddles' own descents, so it may have a further hump."]}}], "run_times": ["r²SCAN+rVV10 relaxation of the film alone, in VASP, 3 runs (120 atoms): 260 to 339 s each on 16 vCPUs (AMD EPYC, Intel Xeon).", "a search for the reaction's paths with the learned potential PET-MAD and D3(BJ), 3 runs (123 atoms): 8,506 to 11,751 s each on 8 vCPUs (AMD EPYC).", "r²SCAN+rVV10 search for the saddle and its two sides, in VASP, with the learned potential PET-MAD choosing the steps, 6 runs (123 atoms): 5,218 to 18,499 s each on 16 vCPUs (AMD EPYC, Intel Xeon).", "r²SCAN+rVV10 relaxation of the products, in VASP, with the learned potential PET-MAD choosing the steps, 6 runs (123 atoms): 332 to 1,100 s each on 16 vCPUs (AMD EPYC, Intel Xeon).", "single points in r²SCAN+rVV10, then rev-vdW-DF2, then r²SCAN, then PBE0-D3(BJ), in VASP, 19 runs (3 to 123 atoms): 158 to 3,413 s each on 16 vCPUs (AMD EPYC, Intel Xeon).", "r²SCAN+rVV10 vibrations of the reacting atoms, by finite differences, in VASP, 20 runs (120 to 123 atoms): 875 to 3,493 s each on 16 vCPUs (AMD EPYC, Intel Xeon).", "r²SCAN+rVV10 single points with no spin, opposed spins and as a triplet, in VASP, 10 runs (123 atoms): 714 to 1,361 s each on 16 vCPUs (AMD EPYC, Intel Xeon).", "r²SCAN+rVV10 single points with no spin, as a triplet and with opposed spins on the triplet's largest moments, in VASP, 2 runs (123 atoms): 1,722 to 2,153 s each on 16 vCPUs (AMD EPYC).", "r²SCAN+rVV10 relaxation of the film once the gas is taken out, in VASP, with the learned potential PET-MAD choosing the steps, 6 runs (120 atoms): 280 to 605 s each on 16 vCPUs (AMD EPYC).", "r²SCAN+rVV10 relaxation and vibrations of the free gas, in VASP (3 atoms): 507 s on 16 vCPUs (Intel Xeon)."]}